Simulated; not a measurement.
{"formula": "AgZnPS4", "space_group": "Pna2_1", "property": "electronic permittivity and Born charges", "method": {"name": "HSE06 perturbation theory, with the ions held, on the structure from r²SCAN", "program": "dft", "known_error": "In our tests of HSE06 on 19 crystals without moments, the electronic permittivity was typically 2% from the measured one, and at worst 35% too low."}, "notes": ["Those differ slightly, which adds to the error of any difference between the runs, and can by itself fail a check.", "The indices and the reflectance, at normal incidence, hold well below the gap and above the vibrations, and the polarisability is by Clausius and Mossotti's relation. A single permittivity is a mean over directions, and the single index and the reflectance follow from the mean electronic permittivity. The principal indices are listed lowest first, and the birefringence is their spread.", "Tensors have x along a and y in the plane of a and b, and a Born tensor is that of the atom at its site's listed position, with a row for each direction of the field. An element's sites are numbered in the structure's order.", "The structure's stability wasn't tested in HSE06.", "The remaining notes are on the crystal's structure and ground state.", "r²SCAN puts Cu's and Ag's filled d levels too high, so such a compound's gap is typically 0.6 to 1.1 eV too narrow, and can close."], "caution": "Some of these results are doubtful; see the notes after them.", "structure": {"cell": {"a": 12.589, "b": 7.609, "c": 6.117}, "sites": [["Ag", "4a", 0.0731, 0.2195, 0], ["Zn", "4a", 0.1589, 0.4846, 0.4966], ["P", "4a", 0.0952, 0.7314, 0.9945], ["S", "4a", 0.0624, 0.2326, 0.4133], ["S", "4a", 0.113, 0.7482, 0.3295], ["S", "4a", 0.168, 0.9465, 0.8549], ["S", "4a", 0.1696, 0.5099, 0.881]], "relaxed_in": "r²SCAN", "starting_structure": "a measured one from the Crystallography Open Database"}, "values": {"electronic_permittivity": 5.41, "refractive_index": 2.33, "principal_refractive_indices": [2.29, 2.342, 2.342], "birefringence": 0.052, "reflectance_below_the_gap": 0.159, "electronic_polarisability_Å3_per_formula_unit": 20.8, "electronic_permittivity_tensor": [[5.24, 0, 0], [0, 5.49, 0], [0, 0, 5.49]], "born_charges_e": [{"site": "Ag", "mean": 1.04, "tensor": [[0.82, -0.06, -0.02], [-0.08, 1.23, 0.01], [0.14, -0.08, 1.05]]}, {"site": "Zn", "mean": 2.13, "tensor": [[2.33, 0.24, -0.19], [-0.24, 1.82, 0.27], [0.27, -0.3, 2.23]]}, {"site": "P", "mean": 2.83, "tensor": [[2.44, 0.17, -0.04], [0.07, 3.06, -0.39], [0.37, 0.59, 2.98]]}, {"site": "S1", "mean": -1.45, "tensor": [[-2.12, -0.34, 0.23], [-0.29, -1.06, -0.14], [0.28, -0.08, -1.17]]}, {"site": "S2", "mean": -1.49, "tensor": [[-1.05, 0.14, -0.05], [0.19, -1.1, 0.47], [-0.25, 0.26, -2.32]]}, {"site": "S3", "mean": -1.57, "tensor": [[-1.7, -0.59, 0.01], [-0.7, -1.99, 0.29], [0, 0.15, -1.01]]}, {"site": "S4", "mean": -1.48, "tensor": [[-0.72, 0.05, 0.25], [0.31, -1.96, -0.56], [0.14, -0.55, -1.77]]}]}, "ground_state": {"method": "r²SCAN", "program": "dft", "energy_above_hull_meV_per_atom": 0, "magnetic_order": "none"}, "notes_on_the_results": {"notes": ["The field's k-mesh was a little too coarse. So HSE06's response is corrected by two thirds of the change that r²SCAN shows from that mesh to a converged one, since HSE06's electronic permittivity changed by about that share in our tests. Uncorrected, the mean electronic permittivity is 5.27."]}, "run_times": {"this_property": ["HSE06 single point (28 atoms, 8 k-points): 48 s on 16 vCPUs (AMD EPYC).", "HSE06 DFPT permittivity and Born charges with their ground state (28 atoms, 8 k-points): 18 min on 32 vCPUs (AMD EPYC).", "r²SCAN DFPT permittivity and Born charges with their ground state (28 atoms, 8 k-points): 2.5 min on 16 vCPUs (AMD EPYC).", "r²SCAN DFPT permittivity and Born charges with their ground state (28 atoms, 36 k-points, further k-points of its own for the field's response): 1.7 min on 16 vCPUs (AMD EPYC).", "Together these used 11 vCPU-hours."]}}